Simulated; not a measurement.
{"formula": "Cs2PbMgI6", "space_group": "Fm-3m", "property": "relaxed structure and formation energy", "method": {"name": "r²SCAN+rVV10", "program": "dft"}, "notes": ["A learned potential took the relaxation's first steps, and DFT finished it. No distortion of lower symmetry was looked for, except any that an order of spins or orbitals brings, so the crystal may be unstable against one.", "The values with spin–orbit coupling rest on a further run, with no atom moved. All the others leave it out. In our tests on four compounds of Pb, formation energies lay 0.12 eV per atom below measured enthalpies on average without the coupling, and 0.03 below with it.", "The hull is built from a list of measured and predicted phases of these elements, in the same method. Most of those were relaxed by a learned potential and then loosely by DFT, which in a few left the potential's cell as it was.", "Without spin–orbit coupling, which lowers free atoms of Tl, Pb, Bi and Po, the cohesive energy is too high.", "The formation energy is relative to bcc Cs, fcc Pb, hcp Mg and solid I₂.", "Our list of phases has no other structure of this formula, so none was compared.", "Without spin–orbit coupling, the gap in r²SCAN+rVV10 of a halide of Tl or Pb is typically about 10% too narrow.", "With spin–orbit coupling a gap in r²SCAN+rVV10 is usually too narrow, so it needn't be nearer the real one than the gap without."], "structure": {"cell": {"a": 12.076}, "sites": [["Cs", "8c", 0.25, 0.25, 0.25], ["Pb", "4a", 0, 0, 0], ["Mg", "4b", 0.5, 0.5, 0.5], ["I", "24e", 0.2604, 0, 0]], "relaxed_in": "r²SCAN+rVV10", "before_relaxation": {"source": "a calculated one from the Alexandria database", "space_group": "Fm-3m", "cell": {"a": 12.29}, "sites": [["Cs", "8c", 0.25, 0.25, 0.25], ["Pb", "4a", 0, 0, 0], ["Mg", "4b", 0.5, 0.5, 0.5], ["I", "24e", 0.2608, 0, 0]]}}, "values": {"formation_energy_eV_per_atom": -1.288, "energy_above_hull_meV_per_atom": 49, "cohesive_energy_eV_per_atom": 2.81, "band_gap_eV": 2.5, "gap_is_direct": false, "least_direct_gap_eV": 2.82, "density_g_per_cm3": 4.75, "volume_Å3_per_atom": 44.02, "magnetic_order": "none", "formation_energy_with_spin_orbit_eV_per_atom": -1.251, "band_gap_with_spin_orbit_eV": 2.07, "least_direct_gap_with_spin_orbit_eV": 2.31, "dimensions_of_bonding": 3, "is_polar": false, "nearest_neighbours_Å": {"Mg–I": 2.89, "Pb–I": 3.14, "Cs–I": 4.27}, "neighbours": {"Cs": "12 I at 4.27 Å [CsI₁₂ cuboctahedron]", "Pb": "6 I at 3.14 Å [PbI₆ octahedron]", "Mg": "6 I at 2.89 Å [MgI₆ octahedron]", "I": "1 Mg at 2.89 Å, 1 Pb at 3.14 Å and 4 Cs at 4.27 Å"}, "lowest_mixture_of_other_formulas": [{"formula": "CsMgI3", "space_group": "P6_3/mmc", "share_of_atoms": 0.5, "formation_energy_eV_per_atom": -1.478, "structure_is_from": "the Materials Project"}, {"formula": "CsPbI3", "space_group": "Pnma", "share_of_atoms": 0.5, "formation_energy_eV_per_atom": -1.196, "structure_is_from": "the Materials Project"}], "energy_above_that_mixture_meV_per_atom": 49}, "notes_on_the_results": {"notes": ["Through its 6 I, Pb shares corners with 6 Mg. Through its 6 I, Mg shares corners with 6 Pb. That count leaves out Cs.", "No moments survive from a start with parallel spins.", "The band gap is indirect, from Γ to L. The least direct gap lies at L."], "on_the_method": {"known_error": "On compounds with a large volume per atom in our tests, it missed measured formation enthalpies by 0.06 eV per atom and volumes by 1.7% on average. Its competing phases and elements may have used any of our builds. Put on one zero, their energies agreed within 0.13 meV per atom in nine of ten, but about one magnetic run in fifty ended in another state."}}, "run_times": {"relaxation_and_ground_state": ["The learned potential PET-MAD, first guess at the structure, which DFT may not use (10 atoms): 14 s on 4 vCPUs (AMD EPYC).", "r²SCAN+rVV10 single point, 2 runs (10 atoms): 8 s (16 k-points) and 14 s (3×3×3 k-mesh, spin-polarised) on 4 vCPUs (Intel Xeon).", "r²SCAN+rVV10 relaxation (10 atoms, 3×3×3 k-mesh, 5 steps): 14 s on 4 vCPUs (Intel Xeon).", "r²SCAN+rVV10 relaxation (10 atoms, 5×5×5 k-mesh, 2 steps): 3 s on 16 vCPUs (AMD EPYC).", "r²SCAN+rVV10 single point with band energies, 2 runs (10 atoms, 3×3×3 k-mesh): 13 s (bands at 13 k-points) and 28 s (bands at 22 k-points) on 4 vCPUs (Intel Xeon).", "r²SCAN+rVV10+SOC single point with band energies, 2 runs (10 atoms, 16 k-points): 5 s (with a search for the band edges over many further k-points) and 11 s (bands at 9 k-points) on 16 vCPUs.", "Together these used 11 vCPU-minutes."]}}